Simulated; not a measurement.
{"material": "amorphous Sb₂₈Ge₁₃Ga₆Te₅₃", "family": "selector and phase-change alloys", "design": {"base": "Te", "second": "Sb", "second_percent": 28, "third": "Ge", "third_percent": 13, "fourth": "Ga", "fourth_percent": 6}, "nominal_atomic_percent": {"Ga": 6.0, "Ge": 13.0, "Sb": 28.0, "Te": 53.0}, "method": "One cell of this glass, which learned potentials quenched from the melt and DFT then relaxed. One cell's values scatter about the glass's. The melts were cooled under a load, which was chosen to bring six trial glasses near their measured densities. So fast a quench leaves more disorder than a real glass has, and the composition may really crystallise or unmix. VASP then calculated the cells in r²SCAN+rVV10 at one k-point, without spin. A cell counts as relaxed if no force is over 0.15 eV/Å. A learned potential proposes how the ions follow a strain or a field, and directions in which it slides are pinned. That can leave one cell's modulus a fifth too high. The moduli are Voigt's averages, an upper bound. Neighbours are counted within 0.4 Å of the sum of their covalent radii but not across four-membered rings, and their means are over the atoms. The mean bond length averages each kind of bond's median. The formation energy is from the elements' crystals and molecules, whose runs had their own cutoff and k-meshes, with no correction. The electrons' responses are plain r²SCAN's. The spectrum is of independent electrons on a finer mesh, with the empty bands raised by HSE06's shift. Tauc's line is fitted where α is 100,000 to 400,000 per cm. The index is at 1550 nm, from that spectrum alone. The index leaves out the defects' absorption, below the Tauc gap or under 0.25 eV in r²SCAN. A nearly gapless cell's index can be a fifth from the others'.", "check_against_measurements": {"summary": "Against measurements on chalcogenide films and glasses, this method's mean error, and its root-mean-square error in a change, were: density 3% low and 4% (32 cases, and 1 with no value); Young's modulus 14% low and 20% (32 cases); index 7% high and 11% (18 cases); dielectric constant κ 4% high and 24% (8 cases, and 2 with no value); Tauc gap 22% low and 29% (27 cases). Over amorphous materials of all sorts, they were 1% high and 2% for 50 bond lengths, and 1% high and 13% for 53 coordination numbers. Between like materials the Tauc gap did no better than predicting no change. There were too few cases to judge dielectric constant κ. No formation energy or thermal conductivity was compared.", "properties": {"density": {"bar": "met", "least_change_taken_as_resolved": "10%"}, "Young's modulus": {"bar": "missed, with an error in a change of 20%, against a bar of 13% and 44% for predicting no change", "least_change_taken_as_resolved": "22%"}, "refractive index": {"bar": "missed, with an error in a change of 11%, against a bar of 3.5% and 22% for predicting no change", "least_change_taken_as_resolved": "13%"}, "mean bond length": {"bar": "missed, with an error in a change of 2.7% among films, against a bar of 2% and 22% for predicting no change", "least_change_taken_as_resolved": "4%"}, "mean coordination number": {"bar": "missed, with an error in a change of 13% (15% among films), against a bar of 10% and 69% for predicting no change", "least_change_taken_as_resolved": "17%"}}, "failed": {"Tauc gap, between like materials": "an error in a change of 29%, against a bar of 9% and 24% for predicting no change"}}, "atoms_in_the_cell": {"Ga": 6, "Ge": 13, "Sb": 28, "Te": 53}, "density_g_per_cm3": 5.706, "youngs_modulus_gpa": 25.428, "mean_coordination": 2.84, "mean_bond_length_angstrom": 2.788, "formation_energy_ev_per_atom": -0.02, "bulk_modulus_gpa": 19.589, "shear_modulus_gpa": 9.905, "failures": [], "structure_from_the_learned_potential": {"cubic_cell_side_angstrom": 14.799, "positions_angstrom": {"Ga": [[11.613, 3.253, 6.835], [1.563, 10.785, 13.165], [5.21, 7.57, 5.136], [6.269, 3.908, 13.045], [7.781, 9.621, 5.91], [13.501, 7.77, 4.598]], "Ge": [[9.397, 2.398, 9.957], [4.601, 6.148, 10.108], [14.145, 7.809, 13.998], [12.544, 14.641, 4.944], [14.258, 4.948, 2.25], [6.757, 5.124, 2.249], [3.287, 4.339, 7.427], [0.556, 6.93, 9.094], [9.867, 6.198, 11.947], [9.357, 12.833, 4.079], [6.024, 11.984, 14.628], [9.43, 8.876, 9.468], [2.092, 8.718, 10.0]], "Sb": [[12.223, 1.033, 0.439], [11.637, 5.317, 9.945], [2.289, 1.476, 5.006], [1.758, 8.171, 2.315], [5.41, 13.574, 9.999], [14.031, 13.625, 12.099], [3.332, 11.033, 7.287], [7.823, 9.254, 1.952], [5.974, 0.61, 3.341], [1.087, 11.082, 9.26], [4.0, 0.947, 8.717], [2.784, 2.884, 1.554], [9.429, 13.064, 0.268], [4.553, 8.596, 8.897], [1.649, 10.229, 5.036], [11.991, 2.492, 10.852], [11.072, 11.259, 7.197], [0.218, 2.113, 7.978], [6.429, 1.424, 7.229], [11.58, 5.236, 2.031], [9.005, 1.576, 3.41], [0.518, 3.746, 12.636], [12.868, 9.835, 10.441], [2.325, 1.681, 13.728], [3.013, 13.986, 6.695], [6.155, 0.14, 12.388], [7.07, 8.395, 12.586], [14.5, 11.935, 1.612]], "Te": [[9.377, 4.113, 7.88], [12.736, 3.495, 13.837], [11.449, 8.233, 7.993], [10.059, 10.26, 0.494], [14.162, 9.464, 6.498], [4.562, 6.319, 2.914], [0.593, 1.503, 10.825], [13.827, 6.688, 11.358], [8.732, 3.55, 12.281], [12.339, 1.14, 8.275], [8.063, 4.14, 4.313], [4.797, 2.803, 4.975], [5.423, 10.214, 4.832], [5.754, 4.411, 8.536], [2.291, 12.59, 11.361], [2.32, 11.103, 0.878], [11.303, 14.422, 12.915], [0.026, 2.428, 2.474], [8.339, 10.969, 8.23], [4.192, 13.811, 14.137], [8.064, 0.027, 9.409], [7.511, 7.07, 6.212], [5.578, 10.246, 11.104], [7.907, 6.878, 10.065], [0.777, 6.112, 4.257], [7.137, 12.614, 2.159], [2.357, 8.414, 12.582], [5.474, 9.438, 0.196], [3.08, 0.174, 2.586], [2.221, 4.967, 9.938], [10.393, 9.336, 11.829], [8.333, 6.582, 0.804], [10.232, 14.034, 6.333], [0.186, 14.499, 14.678], [9.892, 10.212, 4.462], [1.059, 5.891, 0.355], [11.884, 12.434, 9.758], [13.677, 10.881, 13.174], [0.402, 13.894, 7.749], [13.851, 9.032, 2.208], [9.378, 1.945, 0.677], [11.617, 13.377, 2.656], [0.496, 12.703, 4.215], [11.643, 7.018, 14.631], [4.44, 2.549, 11.8], [5.115, 6.251, 12.793], [13.739, 4.698, 7.117], [6.261, 13.819, 5.647], [5.93, 3.106, 0.763], [3.084, 7.029, 6.664], [7.829, 12.305, 12.754], [11.211, 6.612, 4.471], [11.669, 2.409, 4.314]]}}, "structure_relaxed_by_dft": {"cubic_cell_side_angstrom": 14.973, "positions_angstrom": {"Ga": [[11.893, 3.592, 7.077], [1.395, 10.721, 13.122], [5.353, 7.661, 5.172], [6.233, 4.013, 13.214], [7.753, 9.855, 6.03], [13.664, 7.719, 4.66]], "Ge": [[9.412, 2.532, 10.051], [4.496, 6.237, 10.248], [14.241, 8.078, 14.629], [12.836, 14.969, 5.062], [14.397, 4.975, 2.278], [6.94, 5.131, 2.183], [3.479, 4.289, 7.516], [0.345, 6.635, 9.397], [9.842, 6.322, 12.078], [9.506, 13.283, 4.14], [6.04, 12.089, 14.799], [9.45, 9.09, 9.596], [1.906, 8.689, 9.809]], "Sb": [[12.342, 0.958, 0.555], [11.688, 5.397, 10.195], [2.642, 1.779, 5.067], [1.844, 8.079, 2.434], [5.829, 13.999, 10.109], [14.042, 13.657, 12.37], [3.2, 11.154, 7.426], [7.898, 9.076, 1.937], [6.284, 0.627, 3.16], [0.813, 11.06, 9.206], [4.301, 1.029, 8.675], [2.735, 2.916, 1.638], [9.563, 13.071, 0.411], [4.444, 8.68, 8.812], [1.703, 10.191, 5.119], [11.92, 2.595, 11.099], [11.037, 11.555, 7.287], [0.337, 2.082, 8.399], [6.725, 1.428, 7.128], [11.698, 5.253, 2.035], [9.106, 1.505, 3.445], [0.519, 3.601, 12.852], [12.904, 9.971, 10.539], [2.377, 1.667, 14.017], [3.244, 14.278, 6.597], [6.211, 0.203, 12.723], [7.043, 8.508, 12.547], [14.759, 12.068, 1.57]], "Te": [[9.407, 4.075, 7.881], [12.938, 3.48, 14.109], [11.466, 8.48, 8.119], [10.115, 10.209, 0.592], [14.23, 9.58, 6.407], [4.849, 6.596, 2.805], [0.623, 1.314, 11.118], [13.805, 6.621, 11.593], [8.705, 3.711, 12.369], [12.56, 1.426, 8.511], [8.526, 4.24, 4.078], [5.266, 2.907, 4.996], [5.37, 10.326, 4.959], [5.832, 4.413, 8.853], [2.091, 12.509, 11.304], [2.289, 10.991, 0.636], [11.397, 14.545, 13.215], [0.027, 2.471, 2.529], [8.295, 11.193, 8.406], [4.131, 13.765, 14.15], [8.468, 0.039, 9.632], [7.705, 7.265, 6.189], [5.411, 10.35, 11.213], [7.915, 7.053, 10.076], [0.766, 6.075, 4.322], [7.144, 12.76, 2.135], [2.08, 8.334, 12.394], [5.56, 9.525, 0.225], [2.927, 0.261, 2.691], [2.228, 4.773, 9.997], [10.408, 9.553, 11.956], [8.425, 6.568, 0.59], [10.472, 14.364, 6.454], [0.217, 14.538, 14.905], [9.836, 10.59, 4.594], [1.027, 6.001, 0.392], [12.141, 12.608, 9.827], [13.702, 10.934, 13.383], [0.562, 14.339, 7.6], [14.121, 9.079, 2.293], [9.471, 1.692, 0.679], [11.925, 13.584, 2.797], [0.903, 12.71, 4.14], [11.784, 7.065, 14.801], [4.433, 2.498, 12.05], [5.106, 6.37, 12.966], [13.974, 5.299, 7.34], [6.469, 14.018, 5.565], [5.955, 3.174, 0.738], [3.239, 6.942, 6.649], [7.925, 12.511, 13.021], [11.314, 6.732, 4.413], [12.115, 2.666, 4.626]]}}, "run_times": ["melt and quench on a learned NEP in LAMMPS, and an anneal on PET-MAD-S 1.6, 6 runs (100 atoms): 979 to 1,253 s each on 4 vCPUs (AMD EPYC).", "r²SCAN+rVV10 relaxation in VASP, 6 runs (100 atoms): 703 to 1,104 s each on 16 vCPUs (AMD EPYC, Intel Xeon).", "r²SCAN response to a field in VASP, with no result, 3 runs: 97 to 16,607 s each on 16 vCPUs (AMD EPYC, Intel Xeon).", "r²SCAN+rVV10 elastic constants in VASP, 6 runs (100 atoms): 940 to 1,512 s each on 16 vCPUs (AMD EPYC).", "HSE06 levels in VASP, 4 runs (100 atoms): 191 to 266 s each on 16 vCPUs (AMD EPYC, Intel Xeon).", "r²SCAN optical spectrum in VASP, 4 runs (100 atoms): 439 to 749 s each on 16 vCPUs (AMD EPYC, Intel Xeon).", "r²SCAN response to a field in VASP (100 atoms): 4,481 s on 16 vCPUs (Intel Xeon)."]}